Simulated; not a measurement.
{"formula": "Sc3Ni2RhSn3", "space_group": "P-62m", "property": "Bader charges", "method": {"name": "r²SCAN, with Bader's analysis of the density", "program": "our DFT code", "known_error": "In our tests on over 100 crystals, our DFT code's and VASP's mean charges of an element differed by 0.01 e in the median, and by about 0.3 e at most, in perchlorates, where our DFT code's match a calculation with all the electrons."}, "notes": ["A Bader charge is not an oxidation state: in a salt it's usually smaller, and in an alloy it also counts how the atoms share the space.", "Our own script averages the atoms' charges, and gives any maximum of the density on a bond between two like atoms of a non-metal or metalloid to those atoms.", "Electrons between the atoms, as in an electride, count as an atom's unless the density has a maximum there.", "The values leave out spin–orbit coupling."], "values": {"mean_charges_e": {"Sc": 1.54, "Ni": -1.14, "Rh": -1.23, "Sn": -0.37}, "mean_basin_volumes_Å3": {"Sc": 11.4, "Ni": 19.7, "Rh": 20.1, "Sn": 22.9}}, "structure": {"cell": {"a": 7.312, "c": 3.507}, "sites": [["Sc", "3f", 0.3934, 0, 0], ["Ni", "2d", "1/3", "2/3", 0.5], ["Rh", "1a", 0, 0, 0], ["Sn", "3g", 0.719, 0, 0.5]], "relaxed_in": "r²SCAN", "starting_structure": "a calculated one from the Open Quantum Materials Database"}, "ground_state": {"method": "r²SCAN", "program": "our DFT code", "energy_above_hull_meV_per_atom": 15, "magnetic_order": "none"}, "run_times": {"this_property": ["Our DFT code, r²SCAN single point with Bader charges (9 atoms, 686 k-points): 44 s on 4 vCPUs (AMD EPYC)."]}}